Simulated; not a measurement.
{"formula": "Zr6RuIn2", "space_group": "P-62m", "property": "magnetic moments under pressure", "method": {"name": "r²SCAN, from cells of slightly less and more volume with the shape and atoms relaxed, at 0 K", "program": "dft", "known_error": "In our tests of r²SCAN on three strongly magnetic metals, the net moment's fall with pressure was within 12% of the measured one in two of them, but three times too small in YFe₂, and in 29 crystals whose d ln m/d ln V was 1 or more, another meta-GGA found no magnetic order in half, and typically differed by a factor of two in the rest."}, "caution": "The crystal's structure or ground state is in some doubt; see the notes after the results.", "values": {"log_moment_slope_with_log_volume": null, "hydrostatic_bulk_modulus_GPa": 103}, "structure": {"cell": {"a": 8.195, "c": 3.398}, "sites": [["Zr", "3f", 0.391, 0, 0], ["Zr", "3g", 0.7495, 0, 0.5], ["Ru", "1a", 0, 0, 0], ["In", "2d", "1/3", "2/3", 0.5]], "relaxed_in": "r²SCAN", "starting_structure": "a calculated one from the Alexandria database"}, "ground_state": {"method": "r²SCAN", "program": "dft", "energy_above_hull_meV_per_atom": 47, "magnetic_order": "ferromagnetic", "kind_of_order_is_decided_in_this_method": false}, "notes_on_the_results": {"notes": ["With 2% less and more volume (steps of 0.02 in ln V), and the shape and atoms relaxed, in the same magnetic order, the pressure changes by +2.13 and −1.97 GPa, which is a bulk modulus of 103 GPa. Each 1% of volume changes a by 0.32% and c by 0.36%.", "The moments are lost when squeezed, so no slope is given. From the squeezed cell to the stretched one, the integral of the spin density's size is 0.000, 0.071 and 0.101 μB per atom.", "The remaining notes are on the crystal's structure and ground state.", "The magnetic order is undecided, since the lowest states are too close to rank with confidence. DFT often gives a metal weak moments that the real one lacks, so this one's may not be real."]}, "run_times": {"this_property": ["r²SCAN relaxation in a fixed cell, 6 runs (9 atoms, 540 k-points, spin-polarised): from 29 s (1 step) to 84 s (3 steps) on 16 vCPUs (AMD EPYC), summing to 5.8 min."]}}